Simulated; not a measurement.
{"formula": "Y4GaCSb", "space_group": "Cmcm", "property": "optical response and colour of a metal", "method": {"name": "r²SCAN", "program": "dft", "known_error": "In our tests on 21 metals, its reflectance near 633 nm missed the measured one by 4 percentage points in the median, but by 19 to 28 in copper, TiN and AuAl₂, and in an earlier test by 38 in VN."}, "notes": ["The spectrum is that of independent particles, without local fields or spin–orbit coupling. The free electrons' damping isn't calculated, but taken as 0.1 eV. The transitions between bands are smeared by 0.1 eV, and their lifetimes, which would smooth peaks and dips, are left out.", "A reflectance is a flat surface's at normal incidence, and the colour is that of its mirror reflection in daylight. They and ε are means over polarisations. The film is free-standing and has that mean ε, and the sunlight is AM1.5G. The sphere is far smaller than the wavelength, and a value for a range is a mean over photon energy."], "caution": "Some of these results are doubtful; see the notes after them.", "structure": {"cell": {"a": 6.717, "b": 15.567, "c": 6.722}, "sites": [["Y", "4c", 0, 0.0817, 0.25], ["Y", "4c", 0, 0.4087, 0.25], ["Y", "8d", 0.25, 0.25, 0], ["Ga", "4c", 0, 0.8845, 0.25], ["C", "4c", 0, 0.2508, 0.25], ["Sb", "4c", 0, 0.6083, 0.25]], "relaxed_in": "r²SCAN", "starting_structure": "a calculated one from the Alexandria database"}, "values": {"unscreened_plasma_energy_of_free_electrons_eV": null, "polarisation_of_plasmon_and_onset": "none, as they are those of the mean ε", "lowest_plasmon_eV": null, "interband_onset_eV": null, "reflectance_percent": {"450 nm": 39, "550 nm": 40, "633 nm": 44, "650 nm": 44}, "permittivity_at_633_nm": {"ε1": 3.4, "ε2": 14}, "interband_ε2": {"0.5 eV": 26, "0.75 eV": 24, "1 eV": 21, "1.25 eV": 20, "1.5 eV": 20, "2 eV": 14, "3 eV": 12, "5 eV": 7.4}, "colour_CIELAB": {"L*": 70, "a*": 4, "b*": 2, "C*": 4}, "sunlight_absorbed_by_an_opaque_piece_percent": 54, "daylight_through_a_10_nm_film_percent": 36, "width_of_hyperbolic_range_eV": 0.0, "absorption_of_a_small_sphere_in_water_um2_per_um3": {"400 to 700 nm": 16, "700 to 1350 nm": 5.6}, "mean_interband_ε2_from_800_to_2500_nm": 22}, "ground_state": {"method": "r²SCAN", "program": "dft", "energy_above_hull_meV_per_atom": 28, "magnetic_order": "none"}, "notes_on_the_results": {"notes": ["In this method it is a semimetal, whose few free carriers depend on how the Fermi level is smeared. Their plasma energy comes out about 1.3 eV (1.1 along a, 1.6 along b and 1.1 along c), which is too rough to count as a value, and the plasmon gets none either.", "Up to 8 eV, the mean ε₂ of the transitions between bands has a local peak of 25 at 0.6 eV. It is already over 1 at 0.3 eV, the lowest energy that is looked at, so no onset is given.", "The absorption of a small sphere of it in water has no strong, clear peak between 0.5 and 5 eV, but rises to 60 μm² per μm³ by 5 eV. The sphere's plasmon needs ε₁ near −3.5 and a small ε₂.", "From 4.40 eV to 5.80 eV, ε₁ is negative for one polarisation and positive for another. But to count as hyperbolic it has to be larger in size than ε₂ in both, and no such range is 0.05 eV wide. Within that stretch it comes nearest at 5.00 eV, where ε is −2.6 + 7.6i along a, 3.5 + 7.2i along b and −2.3 + 7.3i along c."]}, "run_times": {"this_property": ["r²SCAN single point with independent-particle optics (14 atoms, 200 k-points, 100-point k-mesh for the optics, 214 bands, k·p interpolation between the k-points): 2.9 min on 4 vCPUs (Intel Xeon)."]}}